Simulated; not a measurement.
{"formula": "FrLi2Bi", "space_group": "Pmmn", "property": "refractive index and optical absorption", "method": {"name": "r²SCAN+rVV10 by independent particles, moved to HSE06's gap, without excitons, local fields, phonons or spin–orbit coupling", "program": "dft", "known_error": "In our test on PbTe, whose gap spin–orbit coupling nearly closes, this method falsely made it a solar cell of 28% efficiency."}, "notes": ["If p, d or f levels of Bi form a band edge, spin–orbit coupling mixes them, which can shrink the spread between polarisations.", "The onsets share the error of HSE06's gap. In our tests on 56 compounds of Tl, Pb or Bi, HSE06 without spin–orbit coupling missed the measured gap by 0.5 eV on average, and was usually too wide.", "The remaining notes are on the crystal's structure and ground state.", "Nearly all the compounds of Fr from which the hull is built are copies of like elements' compounds, so a missing competing phase is likelier than usual.", "The ground state's two gaps alone don't show whether spin–orbit coupling has inverted the bands.", "Without spin–orbit coupling, the gap in r²SCAN+rVV10 of a compound of Pb, Bi or Po can be far wider than the real one, as it is in PbTe and Bi₂Te₃.", "With spin–orbit coupling a gap in r²SCAN+rVV10 is usually too narrow, unless the bands are inverted, so it needn't be nearer the real one than the gap without."], "caution": "Some of these results are doubtful; see the notes after them.", "values": {"refractive_index_at_long_wavelengths": 2.75, "electronic_permittivity": 7.58, "refractive_index_at_589_nm": 3.21, "refractive_index_at_589_nm_by_polarisation": {"along a": 3.49, "along b": 3.22, "along c": 2.95}, "birefringence_at_long_wavelengths": 0.027, "birefringence_at_589_nm": 0.546, "abbe_number": null, "onset_of_direct_absorption_at_1_per_μm_eV": 1.18, "onset_above_band_gap_eV": 0.6, "onset_of_direct_absorption_at_10_per_μm_eV": 1.91, "direct_absorption_at_589_nm_per_μm": 12, "efficiency_of_an_ideal_solar_cell_0.5_μm_thick_by_direct_absorption_percent": 13.7}, "structure": {"origin_choice": 2, "cell": {"a": 4.899, "b": 7.618, "c": 7.24}, "sites": [["Fr", "2a", 0.25, 0.25, 0.0997], ["Li", "4e", 0.25, 0.0632, 0.5781], ["Bi", "2b", 0.25, 0.75, 0.3586]], "relaxed_in": "r²SCAN+rVV10", "starting_structure": "a guess, made by putting other elements into another crystal's structure, with its cell estimated from like compounds, by learned potentials and a fit to DFT's volumes"}, "ground_state": {"method": "r²SCAN+rVV10", "program": "dft", "energy_above_hull_meV_per_atom": 0, "magnetic_order": "none"}, "notes_on_the_results": {"notes": ["Spin–orbit coupling takes much of HSE06's gap, so this spectrum, which lacks it, may be far from the real one.", "Every transition is moved up by 0.13 eV, which makes the least direct gap 0.58 eV, as in HSE06. That is also its band gap.", "The transition across r²SCAN+rVV10's least direct gap, at Γ, is allowed: its Kane energy 2|p|²/m is 1.04 eV, as a mean over polarisations (3.1 along a, 0.00 along b and 0.00 along c).", "Direct absorption that is under 1 per μm, but can still matter in a thick piece, begins at the least direct gap of 0.58 eV.", "Some polarisation reaches 1 per μm at 0.63 eV, and at 1.35 eV all of them do, a spread of 0.72 eV. By axis, it is first reached at 0.63 eV along a, 1.17 eV along b and 1.35 eV along c. In between, the strongest absorption falls back to 1.5 per μm, at 1.19 eV.", "Up to 8 eV, the mean ε₂, smoothed by 0.1 eV, has peaks of 11 at 3.2 eV and 11 at 4.0 eV.", "Light of 589 nm lies above the direct gap, so the index there is the real part of a complex one, which we haven't tested and which can change fast with the wavelength. The mean index rises by 0.0495 from 656 to 486 nm, for an Abbe number of 44.8, which doesn't count, since the crystal absorbs at or near those wavelengths.", "Sunlight (AM1.5G) offers 63.4 mA/cm² above the band gap of 0.58 eV, of which a film 500 nm thick on a mirror, with no reflection at its front, absorbs 48.8. With only the radiative loss of a perfect absorber with that gap, a film's efficiency would be 13.7%.", "Spin–orbit coupling, which is left out, narrows the least direct gap by 0.31 eV, and may move the onsets by as much. A solar cell's efficiency could be far from this one.", "Spin–orbit coupling may invert these bands, which would make this spectrum's edge false."]}, "run_times": {"this_property": ["HSE06 single point with band energies (8 atoms, 54 k-points, bands at 3 k-points): 9 s on 16 vCPUs (AMD EPYC).", "r²SCAN+rVV10 single point with independent-particle optics, 2 runs (8 atoms, 128 k-points): 42 s (1 k-point for the optics, 12 empty bands) and 5.0 min (47 empty bands, k·p interpolation between the k-points) on 4 vCPUs (Intel Xeon).", "Together these used 25 vCPU-minutes."]}}